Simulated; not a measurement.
{"formula": "V5Se4", "space_group": "C2/m", "property": "surface energy and work function", "of": {"face": "(2 0 -1)", "termination": "Se, with V at 0.47 Å beneath it as cut"}, "method": {"name": "r²SCAN on a slab", "program": "dft", "known_error": "In our r²SCAN tests on four faces of Fe and Ni, work functions were 0.25 to 1.0 eV too low, and Fe's mean surface energy matched measurement; other magnets' are untested."}, "notes": ["The slab was started in the crystal's magnetic order, and no other was tried at the face.", "The surface stress is rough: in our test on one face of a metal, it went from 0.8 to 1.9 N/m with the mesh and the thickness.", "The moments are sizes, for each element's outermost atoms, however deep those lie. Each is within a sphere whose radius is about 0.4 of its atom's shortest bond, so a change in that bond at the face changes the value by that alone.", "The cut breaks 7.7 V–Se (2.66 Å) bonds per nm², for the two new faces together.", "The slab is bare and stoichiometric. A learned potential (PET-OMat) chose its cut and starting positions, from which r²SCAN relaxed it. A reconstruction may have been missed, and no other thickness was tried.", "The remaining notes are on the crystal's structure and ground state.", "r²SCAN can give a metal moments that are too large, or that the real one lacks, and can choose the wrong order.", "r²SCAN's large moments on V made several metals' volumes over 5% too large in our tests."], "caution": "Some of these results are doubtful; see the notes after them.", "structure": {"cell": {"a": 12.833, "b": 3.817, "c": 9.039, "beta": 131.65}, "sites": [["V", "2a", 0, 0, 0], ["V", "4i", 0.3078, 0, 0.6913], ["V", "4i", 0.4053, 0, 0.0726], ["Se", "4i", 0.0652, 0, 0.3389], ["Se", "4i", 0.2629, 0, 0.1904]], "relaxed_in": "r²SCAN", "starting_structure": "a calculated one from the Materials Project", "slab": {"atoms": 36, "thickness_A": 12.8, "surface_cell": {"a": 3.82, "b": 13.53, "gamma": 90.0}}}, "values": {"surface_energy_J_per_m2": 0.37, "work_function_eV": null, "tensile_surface_stress_averaged_over_directions_N_per_m": 0.5, "outer_atoms_move_out_from_slab_middle_A": {"Se": 0.05}, "moment_within_spheres_of_topmost_atoms_μB": {"V": 1.78}, "their_moment_within_spheres_in_the_crystal_μB": {"V": 1.89}}, "ground_state": {"method": "r²SCAN", "program": "dft", "energy_above_hull_meV_per_atom": 63, "magnetic_order": "antiferromagnetic"}, "notes_on_the_results": {"notes": ["The crystal has next to no gap, but the slab has one of 0.26 eV, and its Fermi level is taken at the middle of that. So its levels are unreliable, and aren't given as values.", "The atoms of so soft a crystal can stay where the learned potential left them, with forces under the limit, so the outer atoms' moves are unsure.", "The remaining notes are on the crystal's structure and ground state.", "The crystal's relaxation began in space group I4/m with 9 atoms in the primitive cell, and didn't keep that symmetry.", "The ground state's bands, in r²SCAN, touch or overlap only slightly, and that functional can close a real gap."]}, "run_times": {"this_property": ["The learned potential PET-OMat, first guess at the structure, which DFT may not use (18 atoms): 11 s on 4 vCPUs (Intel Xeon).", "The learned potential PET-OMat, screening and relaxations of candidate slabs, 3 runs (at most 96 atoms): from 51 s (1 face) to 2.9 min (16 faces) on 16 vCPUs, summing to 4.9 min.", "r²SCAN relaxation in a fixed cell, 3 runs (36 atoms, spin-polarised, cell with vacuum): from 4.4 min (30 k-points, 6 steps) to 31 min (40 k-points, 4 steps) on 16 vCPUs, summing to 47 min.", "r²SCAN single point, 6 runs (spin-polarised): from 1.8 min (18 atoms, 660 k-points) to 32 min (36 atoms, 90 k-points, cell with vacuum) on 16 vCPUs, summing to 53 min.", "r²SCAN single point with band energies, 3 runs (36 atoms, bands at 21 k-points, spin-polarised, cell with vacuum): from 5.1 min (60 k-points) to 37 min (90 k-points) on 16 vCPUs, summing to 65 min.", "Together these used 45 vCPU-hours.", "These runs were for 3 cuts of its faces together."]}}